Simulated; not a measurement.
{"formula": "BaGaAlS4", "space_group": "P4/nbm", "property": "refractive index and optical absorption", "method": {"name": "r²SCAN+rVV10 by independent particles, moved to HSE06's gap, without excitons, local fields, phonons or spin–orbit coupling", "program": "dft", "known_error": "In our tests on 54 crystals with direct gaps over 1.2 eV, it missed the refractive index measured below the gap by 3% on average, while Abbe numbers were about a quarter too high, and absorption near the edge was often only half the measured."}, "notes": ["The onsets share the error of HSE06's gap. In our tests on 150 semiconductors to which it gave 1 to 4 eV, HSE06 missed the measured gap by 0.3 eV on average, and was up to about 1 eV too narrow in ionic ones.", "The remaining notes are on the crystal's structure and ground state.", "The gap in r²SCAN+rVV10 is typically 20 to 30% too narrow, by our tests."], "values": {"refractive_index_at_long_wavelengths": 2.12, "electronic_permittivity": 4.5, "refractive_index_at_589_nm": 2.19, "refractive_index_at_589_nm_by_polarisation": {"across c": 2.16, "along c": 2.25}, "birefringence_at_long_wavelengths": 0.078, "birefringence_at_589_nm": 0.088, "abbe_number": 23, "onset_of_direct_absorption_at_1_per_μm_eV": 4.46, "onset_above_band_gap_eV": 0.64, "onset_of_direct_absorption_at_10_per_μm_eV": 4.82, "direct_absorption_at_589_nm_per_μm": 0, "efficiency_of_an_ideal_solar_cell_0.5_μm_thick_by_direct_absorption_percent": 0.0}, "structure": {"origin_choice": 2, "cell": {"a": 7.745, "c": 5.927}, "sites": [["Ba", "2a", 0.25, 0.25, 0], ["Ga", "2d", 0.75, 0.25, 0.5], ["Al", "2c", 0.75, 0.25, 0], ["S", "8m", 0.0925, 0.9075, 0.2464]], "relaxed_in": "r²SCAN+rVV10", "starting_structure": "a calculated one, made by putting other elements into a structure from the Materials Project or the Crystallography Open Database and relaxing it with the learned potential PET-OMat"}, "ground_state": {"method": "r²SCAN+rVV10", "program": "dft", "energy_above_hull_meV_per_atom": 12, "magnetic_order": "none"}, "notes_on_the_results": {"notes": ["Every transition is moved up by 0.69 eV, which makes the least direct gap 4.18 eV, as in HSE06. The band gap in HSE06 is 3.81 eV, and without phonons nothing is absorbed between the two.", "The transition across r²SCAN+rVV10's least direct gap, at Γ, is weak: its Kane energy 2|p|²/m is 0.75 eV, as a mean over polarisations (1.1 across c and 0.00 along c). That is summed over the 2 transitions within about 0.03 eV of the lowest. The first transition at that point whose mean Kane energy is 1 eV or more lies 0.27 eV higher.", "Some polarisation reaches 1 per μm at 4.38 eV, and at 4.47 eV all of them do, a spread of 0.09 eV. By axis, it is first reached at 4.38 eV across c and 4.47 eV along c.", "Up to 11 eV, the mean ε₂, smoothed, has a peak of 9.9 at 7.5 eV."]}, "run_times": {"this_property": ["HSE06 single point (14 atoms, 16 k-points): 10 s on 16 vCPUs (AMD EPYC).", "r²SCAN+rVV10 single point with independent-particle optics, 2 runs (14 atoms, 48 k-points): 23 s (1 k-point for the optics, 39 empty bands) and 5.8 min (75 empty bands) on 4 vCPUs (AMD EPYC).", "Together these used 27 vCPU-minutes."]}}